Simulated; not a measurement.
{"formula": "LaCdSbO", "space_group": "P4/nmm", "property": "Mössbauer parameters", "of": {"nucleus": "121Sb"}, "method": {"name": "r²SCAN", "program": "dft", "known_error": "In our tests its isomer shifts missed 16 measured ones by 0.5 mm/s on average, and its quadrupole couplings missed 83 measured ones of various elements, three of them Sb's, by 10% in the median."}, "notes": ["The parameters are for atoms at rest. Velocities are for the γ ray of 37.13 keV. The coupling is eQVzz, for the ground level's tabulated quadrupole moment Q of −543 mb (Stone, IAEA, INDC(NDS)-0833, 2021).", "The isomer shift is against InSb, from the density at the nucleus by a straight line that is fitted to the measured shifts of 16 sites. In our tests that line put InSb itself at +0.47 mm/s, and not at zero. How well it ranks similar crystals hasn't been tested.", "Spin–orbit coupling is left out, which can move the gradients at and beside Sb. In our tests it moved some heavy elements' by next to nothing, and Bi's in Bi₂Se₃ by over half.", "The remaining notes are on the crystal's structure and ground state.", "With spin–orbit coupling a gap in r²SCAN is usually too narrow, so it needn't be nearer the real one than the gap without."], "caution": "The crystal's structure or ground state is in some doubt; see the notes after the results.", "structure": {"origin_choice": 2, "cell": {"a": 4.348, "c": 9.797}, "sites": [["La", "2c", 0.25, 0.25, 0.3878], ["Cd", "2a", 0.75, 0.25, 0], ["Sb", "2c", 0.25, 0.25, 0.8032], ["O", "2b", 0.75, 0.25, 0.5]], "relaxed_in": "r²SCAN", "starting_structure": "a calculated one, made by putting other elements into a structure from the Materials Project or the Crystallography Open Database and relaxing it with the learned potential PET-OMat"}, "values": {"sites": {"Sb": {"isomer_shift_mm_per_s": 0.34, "quadrupole_coupling_mm_per_s": -4.73, "Vzz_1e21_V_per_m2": 10.8, "asymmetry": 0, "Vzz_axis": "along c"}}}, "ground_state": {"method": "r²SCAN", "program": "dft", "energy_above_hull_meV_per_atom": 0, "magnetic_order": "none"}, "notes_on_the_results": {"notes": ["By Löwdin's projections, Sb's valence shell holds 1.73 s and 4.37 p electrons, of which the p orbital along the axis of Vzz holds 1.41 electrons, and the two across it 1.48 each on average. These counts move charge from anions to cations, so they compare only between sites with like neighbours, and to about 0.03 electron. In our tests an imbalance of under 0.2 electron followed the gradient poorly. In a few test crystals an s electron was worth about −19 mm/s of shift, and a p electron +1.", "The remaining notes are on the crystal's structure and ground state.", "Without spin–orbit coupling, a narrow gap in r²SCAN of a compound of Sb, Te, Hg or Tl can be too wide as well as too narrow."]}, "run_times": {"this_property": ["r²SCAN single point with electric field gradients (8 atoms, 196 k-points): 8 s on 4 vCPUs (AMD EPYC).", "r²SCAN single point (8 atoms, 196 k-points): 26 s on 4 vCPUs (Intel Xeon).", "Together these used 2.3 vCPU-minutes."]}}